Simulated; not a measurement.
{"formula": "ScTiZnAl", "space_group": "I-4m2", "property": "orbital make-up of the electronic states", "method": {"name": "r²SCAN, with Löwdin's projections of the states", "program": "our DFT code", "known_error": "In our tests on 61 crystals, our DFT code and VASP agreed within 0.05 eV on a centre and 1 point on a share nine times in ten, but another choice of orbitals often changes a share by 10 to 60% of itself, and typically moves a centre by 0.1 eV, or by 0.3 for an early metal's d and 0.7 for a metal's p."}, "notes": ["Our DFT code projects the states on free atoms' orbitals, made orthogonal by Löwdin's method, and our own script averages over energy, so counts and shares are approximate.", "A shell's centre is the mean energy of the middle 80% of its filled states, over all its element's atoms, and its marks are the means around their 10% and 90% points. Its count includes its share of the bonds, so a formally empty shell has one too.", "In our tests against measurement (in arXiv:1505.05245 and arXiv:2007.11150), r²SCAN put the d states of Zn and Cd 1.6 to 3.2 eV too high.", "Energies are from the Fermi level, and states are counted down to −17 eV. A shell may have gaps between its marks, so its centre is a mean and needn't be a level. Weight in a distant band can pull a mark far out, and the centre too.", "Densities of states are of both spins, and are converged to about 5%, except beside narrow peaks and in dips. Those at the Fermi level are averaged over about 0.1 eV, so beside a steep edge they take in its tail.", "The rest of the states lies in shells that aren't named, such as most elements' outer s, or in no orbital, as between the atoms. Most metals' empty p shells aren't projected on, so their neighbours' counts and shares take in part of that weight.", "The d shell of Sc is wide enough to take in part of the neighbours' states, so its weight in the filled states and at the Fermi level can be too high.", "The remaining notes are on the crystal's structure and ground state.", "r²SCAN can give a metal moments that are too large, or that the real one lacks, and can choose the wrong order."], "structure": {"cell": {"a": 4.178, "c": 7.935}, "sites": [["Sc", "2a", 0, 0, 0], ["Ti", "2b", 0, 0, 0.5], ["Zn", "2c", 0, 0.5, 0.25], ["Al", "2d", 0, 0.5, 0.75]], "relaxed_in": "r²SCAN", "starting_structure": "a calculated one from the Open Quantum Materials Database"}, "values": {"filled_shells": {"Sc 3d": {"electrons_per_atom": 2.1, "centre_eV": -1.78, "lower_mark_eV": -4.8, "upper_mark_eV": -0.5}, "Ti 3d": {"electrons_per_atom": 3.0, "centre_eV": -1.37, "lower_mark_eV": -3.7, "upper_mark_eV": -0.5}, "Zn 3d": {"electrons_per_atom": 9.9, "centre_eV": -7.28, "lower_mark_eV": -7.4, "upper_mark_eV": -7.2}, "Al 3p": {"electrons_per_atom": 2.8, "centre_eV": -2.53, "lower_mark_eV": -5.8, "upper_mark_eV": -0.9}}, "states_at_the_fermi_level_per_eV_per_atom": 0.36, "mean_states_per_eV_per_atom_in_ranges_from_the_fermi_level": {"−1.5 to 0 eV": 0.73, "−0.3 to 0 eV": 0.28, "0 to 0.3 eV": 0.63, "0 to 1.5 eV": 0.69}, "shares_at_the_fermi_level_percent": {"Ti 3d": 43, "Sc 3d": 32, "Al 3p": 12, "Zn 3d": 1, "the rest": 13}, "states_at_the_fermi_level_per_eV_per_atom_of_its_element": {"Sc 3d": 0.46, "Ti 3d": 0.62, "Zn 3d": 0.009, "Al 3p": 0.18}}, "ground_state": {"method": "r²SCAN", "program": "our DFT code", "energy_above_hull_meV_per_atom": 66, "magnetic_order": "antiferromagnetic"}, "notes_on_the_results": {"notes": ["Within 1.5 eV of the Fermi level the density of states, per eV and atom and averaged over about 0.1 eV, is highest (1.13) at −0.85 eV. It stays above half of that from −2.28 to −0.43 eV, which reaches beyond those 1.5 eV. Within 1.5 eV of the Fermi level it is lowest (0.26) at −0.10 eV.", "The remaining notes are on the crystal's structure and ground state.", "The crystal's relaxation began in space group F-43m with 4 atoms in the primitive cell, and didn't keep that symmetry."]}, "run_times": {"this_property": ["Our DFT code, r²SCAN single point with density of states (16 atoms, 7×7×7 k-mesh, 12×12×12 k-mesh for the density of states, spin-polarised): 3.3 min on 16 vCPUs (Intel Xeon)."]}}